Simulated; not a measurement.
{"material": "amorphous Sb₂₁In₇Se₇₂", "family": "infrared chalcogenide glasses", "design": {"base": "Se", "second": "Sb", "second_percent": 21, "third": "In", "third_percent": 7, "fourth": null, "fourth_percent": 0}, "nominal_atomic_percent": {"In": 7.0, "Sb": 21.0, "Se": 72.0}, "method": "One cell of this glass. A learned potential (a NEP) made a melt of about 100 atoms at 1400 K. The DFT code then cooled it on r²SCAN+rVV10's own forces, from 1200 to 300 K at 14 K/ps under 0.3 GPa, at Γ, with large-core PAW datasets, a cutoff of 300 eV, a smearing of 0.15 eV, steps of 10 fs and a loose convergence of the electrons. It then relaxed the atoms and the volume at 0 K, with its usual datasets. One cell's values scatter about the glass's. The load was chosen to bring six trial glasses near their measured densities when a learned potential cooled them. So fast a quench leaves more disorder than a real glass has, and the composition may really crystallise or unmix. The DFT code calculated the cells in r²SCAN+rVV10 at Γ, without spin. A cell counts as relaxed if no force is over 0.15 eV/Å. A learned potential proposes how the ions follow a strain or a field, and directions in which it slides are pinned. That can leave one cell's modulus a fifth too high. The moduli are Voigt's averages, an upper bound. Neighbours are counted within 0.4 Å of the sum of their covalent radii but not across four-membered rings, and their means are over the atoms. The mean bond length averages each kind of bond's median. The formation energy is from the elements' crystals, in the same build and at the same cutoff but on their own k-meshes, with no correction. The electrons' responses are plain r²SCAN's. ε∞ and the Born charges are by perturbation theory, on a shifted 2×2×2 mesh. The spectrum is the DFT code's, of independent electrons on a 2×2×2 mesh, with the empty bands raised by HSE06's shift. Tauc's line is fitted where α is 100,000 to 400,000 per cm. The index is at 1550 nm, from that spectrum alone. The index leaves out the defects' absorption, below the Tauc gap or under 0.25 eV in r²SCAN. From that cut up to the foot of the range of Tauc's fit, or to 0.2 eV above the cut if that is higher, ε₂ is capped by a curve of Tauc's form, (1 − cut/E)², which is scaled to meet the spectrum there, so that ε₂ falls to zero with no step. That shape is a choice. The cut, and the share of ε₂ that the cap keeps, are the whole glass's. A nearly gapless cell's index can be a fifth from the others'.", "check_against_measurements": "None of these values has been checked against measurements.", "atoms_in_the_cell": {"In": 7, "Sb": 21, "Se": 72}, "density_g_per_cm3": 4.862, "youngs_modulus_gpa": null, "mean_coordination": 2.44, "mean_bond_length_angstrom": 2.556, "formation_energy_ev_per_atom": -0.167, "static_dielectric_constant": 15.178, "refractive_index": 2.851, "tauc_gap_ev": 1.577, "bulk_modulus_gpa": null, "shear_modulus_gpa": null, "electronic_dielectric_constant": 8.321, "hse06_gap_between_levels_at_gamma_ev": 1.682, "failures": [], "structure_relaxed_by_dft": {"cubic_cell_side_angstrom": 14.565, "positions_angstrom": {"In": [[8.075, 2.088, 0.113], [11.005, 2.736, 2.281], [11.422, 5.43, 4.945], [5.699, 11.604, 6.14], [3.551, 13.651, 2.548], [10.059, 8.57, 6.129], [8.292, 5.483, 2.899]], "Sb": [[5.904, 4.26, 12.526], [0.213, 1.038, 8.438], [4.921, 7.146, 0.084], [4.699, 8.277, 7.751], [12.523, 6.079, 12.063], [12.44, 11.478, 5.739], [9.682, 13.539, 8.354], [8.125, 2.568, 8.598], [2.677, 7.477, 3.869], [3.286, 1.26, 10.989], [1.337, 4.345, 5.956], [5.622, 13.59, 14.248], [12.67, 1.477, 5.23], [10.179, 13.509, 0.835], [7.123, 9.378, 3.657], [5.547, 2.347, 2.703], [2.127, 5.422, 12.922], [12.863, 7.232, 8.079], [14.369, 14.43, 14.536], [7.09, 11.495, 11.061], [10.684, 9.688, 13.854]], "Se": [[8.116, 7.653, 12.079], [12.774, 3.901, 6.469], [6.708, 0.441, 9.13], [6.513, 5.58, 8.007], [9.42, 7.443, 14.039], [4.804, 12.126, 12.09], [13.894, 0.585, 12.084], [3.541, 0.469, 0.253], [7.423, 3.426, 4.438], [4.153, 0.914, 4.302], [0.556, 0.886, 5.882], [2.143, 10.324, 6.934], [8.663, 13.232, 12.315], [13.455, 2.288, 2.922], [5.99, 0.54, 6.825], [3.417, 7.617, 12.489], [13.579, 9.703, 8.582], [5.551, 6.867, 9.745], [0.01, 8.987, 13.692], [8.62, 3.373, 11.055], [10.508, 13.936, 3.434], [12.355, 9.893, 10.559], [4.069, 3.775, 10.754], [12.594, 7.783, 5.534], [2.813, 7.978, 1.322], [8.998, 6.277, 5.567], [7.534, 10.965, 1.584], [2.148, 12.969, 10.458], [0.509, 6.013, 0.327], [1.02, 6.664, 7.372], [1.521, 12.531, 13.911], [7.781, 4.588, 0.444], [4.828, 3.997, 7.502], [10.917, 5.387, 2.379], [7.146, 0.463, 1.946], [1.324, 5.542, 9.47], [7.317, 13.55, 5.655], [4.754, 10.159, 4.214], [3.968, 4.659, 5.408], [13.492, 4.529, 13.888], [12.721, 13.197, 3.741], [1.448, 12.689, 3.759], [1.099, 10.846, 2.308], [6.221, 7.075, 2.912], [3.307, 12.628, 6.994], [0.265, 7.023, 10.991], [2.757, 9.52, 9.005], [0.374, 12.997, 8.985], [10.007, 10.585, 1.664], [9.932, 11.014, 5.411], [10.029, 4.932, 9.906], [9.333, 1.99, 4.216], [4.126, 4.589, 0.043], [10.013, 8.032, 8.694], [10.407, 1.434, 8.193], [4.168, 12.528, 9.144], [6.497, 1.735, 12.637], [10.19, 10.225, 9.693], [0.177, 11.055, 12.615], [12.732, 8.909, 0.642], [10.522, 13.047, 10.856], [2.724, 1.495, 8.44], [6.679, 9.954, 7.863], [12.189, 13.244, 7.634], [12.2, 4.144, 10.403], [6.62, 9.403, 12.564], [0.945, 5.45, 3.692], [12.462, 12.668, 0.008], [4.816, 11.721, 1.304], [10.634, 1.566, 14.525], [0.578, 9.099, 3.761], [0.99, 2.247, 11.877]]}}, "notes_on_the_results": {"why_null": "Values of youngs_modulus_gpa, bulk_modulus_gpa and shear_modulus_gpa that aren't known to be sound are left out."}, "run_times": ["melt and quench on a learned NEP in LAMMPS, and an anneal on PET-MAD-S 1.6, of which only 4 hot melts are used here, 6 runs (100 atoms): 1,085 to 1,540 s each on 4 vCPUs (AMD EPYC).", "r²SCAN+rVV10 dynamics in the DFT code, for one of a quench's four stages, 16 runs (100 atoms): 188 to 283 s each on one H100.", "r²SCAN+rVV10 relaxation, 4 runs (100 atoms): 471 to 572 s each on 8 vCPUs (Intel Xeon).", "r²SCAN optical spectrum and HSE06 levels in the DFT code, 4 runs (100 atoms): 132 to 189 s each on 16 vCPUs (AMD EPYC).", "r²SCAN+rVV10 elastic constants in the DFT code, with the ions' moves proposed by the learned potential PET-MAD-S 1.6, 4 runs (100 atoms): 160 to 429 s each on 16 vCPUs (AMD EPYC).", "r²SCAN response to a field in the DFT code, 4 runs (100 atoms): 21 to 32 s each on one H100.", "r²SCAN+rVV10 force constants in the DFT code, along moves proposed by the learned potential PET-MAD-S 1.6, 4 runs (100 atoms): 120 to 309 s each on 16 vCPUs (AMD EPYC, Intel Xeon)."]}